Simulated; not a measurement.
{"kind": "a ferroelectric domain wall's energy and its barrier to moving", "material": "BaTiO₃", "phase": "the tetragonal perovskite (P4mm), whose non-polar parent is cubic", "condition": "a bulk crystal strained across its polar axis, by −1% in both directions, with c relaxed, as in a film", "wall": "180° wall on (110)", "method": "Plane-wave PAW DFT at 0 K, with no applied field and no zero-point energy, in our DFT code, whose builds are named with the runs below. The main method is r²SCAN+rVV10, on whose forces the structures were relaxed. The periodic cell has 55 sites and two walls, and is 31 Å long. Its first two vectors are the single domain's, and its third was free, under that domain's own stress, so that the energies are enthalpies. The two domains were joined at a plane and relaxed, from 2 starts. The learned potential PET-MAD then relaxed 15 shaken or shifted copies of one wall, and found no other low form that passed our tests. The step is a climbing elastic band of 5 images, on which one wall moves by 2.78 Å to its next like place, everywhere at once. PET-MAD relaxed 2 starting paths, and DFT 1 of them, with steps that the potential proposed. All that was done again in r²SCAN and PBEsol, each from its own relaxed crystal. The values in LDA and HSE06 are single points on the main method's structures, which tend to agree better than separate relaxations would. In one test such points' barriers in the LDA and HSE06 changed by 15 mJ/m² with the cell's length, or about a fifth of a typical 180° wall's. Our DFT code's energies are on a 6×4×1 k-mesh through Γ, where the relaxations had it shifted, at a cutoff of 540 eV (510 in HSE06). Its search for lower electronic states was on for each of those points, which were closed shells, without spin. A real wall moves far more easily, by small nuclei and with the help of heat.", "numerical_checks": "In a few early wurtzites and PbTiO₃, VASP's wall energies and barriers on the same structures lay within 3% of these. In 19 walls a search three times as wide changed no energy by over 0.1%, and lowered no barrier by over 3.4 mJ/m² (7%). In short cells of 17 wurtzites and PbTiO₃ the RPA's wall energies lay 3 to 14% over r²SCAN's, and its barriers within 9%. In AgI, CuI and CuBr its energies were 25 to 290% higher, and its barriers up to 41%. In nine fluorites its energies lay within 3%, but for the Pbca wall's, which were about 10 mJ/m² (35 to 71%) lower, and its barriers were up to 54% higher. In longer cells GaN's values moved by under 1%, and the energy and barrier of PbTiO₃'s 90° wall by 1.5 and 11%.", "series": ["The 180° wall on (110), in bulk BaTiO₃ that is strained across its polar axis, changing the biaxial strain"], "lab_check": "No measured barrier or binding energy was found, nor any directly measured wall energy, so those are unchecked. The check on walls' widths was missed. In the main method PbTiO₃'s 90° wall has a width 2ξ of 3.5 Å, against 10 to 15 Å imaged at room temperature (65 to 77% less), and its energy of 70 mJ/m² is 40% above an estimate from those images (both as quoted in arXiv:cond-mat/0109257). Its 180° wall on SrTiO₃'s lattice goes from −90% to +90% in 1.4 cells, against 2 to 3 (arXiv:2209.01912). BaTiO₃'s 90° wall couldn't be compared, since its unstrained tetragonal phase is unstable at 0 K. PbTiO₃'s c/a is 1.086 in the main method and 1.167 in plain r²SCAN, against 1.064 at room temperature (2 and 10% more; doi:10.1107/S2052520616005114). Fe paired with an oxygen vacancy pins walls more than Nb does, as the hardening of PZT suggests (PMC5458888).", "wall_energy_mJ_per_m2": {"r²SCAN+rVV10": 17.1, "r²SCAN": 22.2, "PBEsol": 17.5, "LDA": 19.7, "HSE06": 19.1}, "barrier_to_one_step_mJ_per_m2": {"r²SCAN+rVV10": 39.9, "r²SCAN": 68.5, "PBEsol": 33.6, "LDA": 48.0, "HSE06": 58.0}, "agreement": "The methods agree on the sign of the wall's energy, and span 23% of the largest value. The methods agree on the sign of the barrier, and span 51% of the largest value.", "frame": "The wall lies in the xy plane, with the domain A above it and B below, and a step moves it upwards, so that B grows. From the non-polar parent, A's cations are shifted against its anions towards +x, and B's towards −x, and at a 90° wall both towards +z as well. A row is a line of atoms along x.", "in_r²SCAN+rVV10": {"single_domain": {"lattice_Å": {"a": 3.928, "c": 4.122}, "tensile_stress_GPa": {"a": -3.1, "c": 0.0}, "change_of_polarisation_as_the_wall_passes_by_Berry_phases_µC_per_cm2": 80.4}, "expansion_across_the_wall_pm": 0, "offset_of_A's_Ti_lattice_from_B's_along_x_and_y_pm": [25, 0], "width_2ξ_of_a_tanh_profile_Å": 3.1, "largest_polar_shift_along_y_in_the_wall_Å": 0.0, "rows_across_the_wall": {"columns": "element, height above the wall (Å), shift along x (Å) from the middle of its 12 or 6 oxygens", "rows": ["Ba -6.9 -0.114", "Ti -6.9 -0.191", "Ba -4.2 -0.114", "Ti -4.2 -0.188", "Ba -1.4 -0.057", "Ti -1.4 -0.174", "Ba 1.4 0.057", "Ti 1.4 0.174", "Ba 4.2 0.114", "Ti 4.2 0.188", "Ba 6.9 0.114", "Ti 6.9 0.190"]}, "bonds_and_charges": {"about": "An ion's neighbours are the counter-ions within 1.27 times the mean of its three shortest bonds.", "in_a_domain": {"Ba": {"ions_by_number_of_neighbours": {"12": 1}, "shortest_mean_longest_bond_Å": [2.78, 2.826, 2.915], "least_and_most_Bader_charge": [1.57, 1.57]}, "Ti": {"ions_by_number_of_neighbours": {"6": 1}, "shortest_mean_longest_bond_Å": [1.828, 2.001, 2.294], "least_and_most_Bader_charge": [2.3, 2.3]}, "O": {"least_and_most_Bader_charge": [-1.3, -1.27]}}, "within_2.9_Å_of_the_wall": {"O": {"least_and_most_Bader_charge": [-1.3, -1.27]}, "Ba": {"ions_by_number_of_neighbours": {"12": 2}, "shortest_mean_longest_bond_Å": [2.78, 2.825, 2.896], "least_and_most_Bader_charge": [1.57, 1.57]}, "Ti": {"ions_by_number_of_neighbours": {"6": 2}, "shortest_mean_longest_bond_Å": [1.837, 2.0, 2.286], "least_and_most_Bader_charge": [2.3, 2.3]}}, "the_same_at_the_top_of_the_step": {"Ba": {"ions_by_number_of_neighbours": {"12": 3}, "shortest_mean_longest_bond_Å": [2.762, 2.824, 2.914], "least_and_most_Bader_charge": [1.57, 1.57]}, "Ti": {"ions_by_number_of_neighbours": {"6": 3}, "shortest_mean_longest_bond_Å": [1.832, 1.999, 2.29], "least_and_most_Bader_charge": [2.3, 2.32]}, "O": {"least_and_most_Bader_charge": [-1.32, -1.27]}}}, "step": {"wall's_area_in_the_cell_Å2": 22.9, "images'_energies_meV": [0, 3, 22, 48, 57, 25, 0], "share_of_the_step's_dipole_by_formal_charges": [0.0, 0.08, 0.23, 0.37, 0.5, 0.76, 1.0], "furthest_move": "Ti, by 0.26 Å", "field_that_would_tilt_every_image_below_the_start_to_first_order_MV_per_cm": 4.0}}, "in_r²SCAN": {"lattice_Å": {"a": 3.932, "c": 4.179}, "tensile_stress_GPa": {"a": -2.8, "c": 0.0}, "change_of_polarisation_as_the_wall_passes_by_Berry_phases_µC_per_cm2": 91.2, "width_2ξ_Å": 3.1}, "in_PBEsol": {"lattice_Å": {"a": 3.916, "c": 4.103}, "tensile_stress_GPa": {"a": -3.0, "c": 0.0}, "change_of_polarisation_as_the_wall_passes_by_Berry_phases_µC_per_cm2": 80.4, "width_2ξ_Å": 3.2}, "band_edges": {"about": "On the k-mesh, with the potentials lined up in the middles of the domains.", "r²SCAN+rVV10": {"gap_of_a_single_domain_eV": 2.304, "gap_of_the_cell_with_walls_eV": 2.294, "shifts_of_its_valence_and_conduction_edges_eV": [0.0, -0.01]}, "HSE06": {"gap_of_a_single_domain_eV": 3.398, "gap_of_the_cell_with_walls_eV": 3.385, "shifts_of_its_valence_and_conduction_edges_eV": [0.0, -0.01]}}, "structure_in_r²SCAN+rVV10": {"about": "The atoms within 5.5 Å of the plane where the domains were joined, in Å.", "cell": [[4.122, 0.0, 0.0], [0.0, 5.554, 0.0], [-0.001, 2.777, 30.554]], "atoms": ["Ba -0.064 2.673 -4.164", "Ti 1.925 -0.104 -4.165", "O 0.096 -0.104 -4.164", "O 2.090 4.062 -2.775", "O 2.090 1.283 -2.775", "Ba -0.038 -0.104 -1.385", "Ti 1.921 2.673 -1.389", "O 0.084 2.673 -1.392", "O 2.050 1.284 0.002", "O 2.050 4.061 0.002", "Ba 0.017 2.673 1.390", "Ti 2.180 5.450 1.394", "O -0.106 5.450 1.396", "O 2.011 4.061 2.780", "O 2.011 1.285 2.780", "Ba 0.042 5.450 4.169", "Ti 2.177 2.672 4.170", "O -0.117 2.673 4.169"]}, "run_times": ["r²SCAN+rVV10 relaxation of the unit cell in our DFT code, with starts or steps proposed by the learned potential PET-MAD, and its Berry phases, 2 runs (5 atoms): 31 to 33 s each on 8 vCPUs (AMD EPYC).", "r²SCAN+rVV10 relaxations and elastic bands of a clean wall in our DFT code, with starts or steps proposed by the learned potential PET-MAD (55 atoms): 710 s on 8 vCPUs (AMD EPYC).", "r²SCAN+rVV10 single points in our DFT code, with a search for lower electronic states (55 atoms): 193 s on 16 vCPUs (AMD EPYC).", "LDA single points in our DFT code, with a search for lower electronic states (55 atoms): 63 s on 8 vCPUs (AMD EPYC).", "HSE06 single points in our DFT code, with a search for lower electronic states (55 atoms): 43 s on one H200.", "r²SCAN relaxation of the unit cell in our DFT code, with starts or steps proposed by the learned potential PET-MAD, and its Berry phases, 2 runs (5 atoms): 32 to 33 s each on 8 vCPUs (AMD EPYC).", "r²SCAN relaxations and elastic bands of a clean wall in our DFT code, with starts or steps proposed by the learned potential PET-MAD (55 atoms): 660 s on 8 vCPUs (AMD EPYC).", "r²SCAN single points in our DFT code, with a search for lower electronic states (55 atoms): 125 s on 16 vCPUs (AMD EPYC).", "PBEsol relaxation of the unit cell in our DFT code, with starts or steps proposed by the learned potential PET-MAD, and its Berry phases, 2 runs (5 atoms): 27 to 43 s each on 8 vCPUs (AMD EPYC).", "PBEsol relaxations and elastic bands of a clean wall in our DFT code, with starts or steps proposed by the learned potential PET-MAD (55 atoms): 578 s on 8 vCPUs (AMD EPYC).", "PBEsol single points in our DFT code, with a search for lower electronic states (55 atoms): 54 s on 8 vCPUs (AMD EPYC)."]}